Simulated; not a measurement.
{"formula": "BaLa2F8", "space_group": "C2/m", "property": "relaxed structure and formation energy", "method": {"name": "r²SCAN", "program": "dft", "known_error": "On oxides and halides in our tests, it missed measured formation enthalpies by 0.07 eV per atom and volumes by 1% on average. Its competing phases and elements may have used any of our builds. Put on one zero, their energies agreed within 0.13 meV per atom in nine of ten, but about one magnetic run in fifty ended in another state."}, "notes": ["A learned potential took the relaxation's first steps, and DFT finished it. No distortion of lower symmetry was looked for, except any that an order of spins or orbitals brings, so the crystal may be unstable against one.", "The hull is built from a list of measured and predicted phases of these elements, in the same method. Most of those were relaxed by a learned potential and then loosely by DFT, which in a few left the potential's cell as it was.", "A label such as F1 counts that element's sites, in the structure's order.", "The formation energy is relative to bcc Ba, double hcp La and F₂ molecules.", "The gap of a halide in r²SCAN is typically 25 to 35% too narrow, by our tests."], "structure": {"cell": {"a": 11.562, "b": 7.504, "c": 4.27, "beta": 104.25}, "sites": [["Ba", "2a", 0, 0, 0], ["La", "4i", 0.329, 0, 0.6072], ["F", "4i", 0.225, 0, 0.0341], ["F", "4i", 0.4462, 0, 0.2034], ["F", "8j", 0.1344, 0.1915, 0.4671]], "relaxed_in": "r²SCAN", "before_relaxation": {"source": "a calculated one from the Alexandria database", "space_group": "C2/m", "cell": {"a": 11.685, "b": 7.63, "c": 4.306, "beta": 104.52}, "sites": [["Ba", "2a", 0, 0, 0], ["La", "4i", 0.3297, 0, 0.5987], ["F", "4i", 0.2259, 0, 0.0233], ["F", "4i", 0.4467, 0, 0.2035], ["F", "8j", 0.1345, 0.1946, 0.454]]}}, "values": {"formation_energy_eV_per_atom": -4.333, "energy_above_hull_meV_per_atom": 95, "cohesive_energy_eV_per_atom": 5.87, "band_gap_eV": 6.72, "gap_is_direct": true, "least_direct_gap_eV": 6.72, "density_g_per_cm3": 5.25, "volume_Å3_per_atom": 16.32, "magnetic_order": "none", "dimensions_of_bonding": 3, "is_polar": false, "nearest_neighbours_Å": {"F–F": 2.37, "La–F": 2.39, "Ba–F": 2.57}, "neighbours": {"Ba": "10 F (2 at 2.57, 4 at 2.63 and 4 at 3.38 Å) [4 more F at 3.93 Å]", "La": "9 F at 2.39 to 2.61 Å", "F1": "2 La at 2.42 and 2.45 Å and 1 Ba at 2.57 Å", "F2": "1 F at 2.37 Å and 3 La (1 at 2.44, 1 at 2.52 and 1 at 2.57 Å)", "F3": "2 La at 2.39 and 2.61 Å and 2 Ba at 2.63 and 3.38 Å"}, "lowest_mixture_of_other_formulas": [{"formula": "Ba4La3F17", "space_group": "P1", "share_of_atoms": 0.545, "formation_energy_eV_per_atom": -4.361, "structure_is_by_analogy": true}, {"formula": "LaF3", "space_group": "P-3c1", "share_of_atoms": 0.455, "formation_energy_eV_per_atom": -4.508, "structure_is_from": "the Materials Project"}], "energy_above_that_mixture_meV_per_atom": 95}, "notes_on_the_results": {"notes": ["Through its 10 F, Ba shares faces with 2 Ba and 4 La, and corners with 8 La. Through its 9 F, La shares faces with 2 Ba, edges with 6 La, and corners with 4 Ba.", "Another structure of this formula, one built by analogy with a form of BaY₂F₈, in space group C2/m too but with its atoms arranged differently, lies 56 meV per atom below the crystal. That structure has a formation energy of −4.389 eV per atom and 16.0 Å³ per atom, and is listed with 11 atoms in its primitive cell. On its own mesh of k-points, that structure's gap is 7.3 eV in r²SCAN.", "No moments survive from a start with parallel spins.", "The band gap is direct, at Γ."]}, "run_times": {"relaxation_and_ground_state": ["The learned potential PET-MAD, first guess at the structure, which DFT may not use (11 atoms): 9 s on 4 vCPUs (AMD EPYC).", "r²SCAN single point, 2 runs (11 atoms): 14 s (50 k-points, spin-polarised) and 20 s (200 k-points) on 4 vCPUs (Intel Xeon).", "r²SCAN relaxation (11 atoms, 50 k-points, 5 steps): 18 s on 4 vCPUs (Intel Xeon).", "r²SCAN single point with band energies (11 atoms, 50 k-points, bands at 104 k-points): 9 s on 16 vCPUs (Intel Xeon).", "r²SCAN single point with band energies (11 atoms, 50 k-points, bands at 13 k-points): 10 s on 4 vCPUs (Intel Xeon).", "Together these used 7.1 vCPU-minutes."]}}